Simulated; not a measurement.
{"property": "capture of carriers at a defect's level", "host": "monoclinic HfO₂", "formula": "HfO2", "space_group": "P2_1/c", "defect": "Al on a site of Hf next to W on a site of Hf", "symbol": "Al_Hf–W_Hf", "level": "(-1/-2)", "method": "Every value is calculated by DFT, and not measured, in our plane-wave PAW DFT code. Each is under its method's name: the screened hybrid HSE06; DD-r²SCAN, which is r²SCAN with a share of 1/ε∞ = 0.22 of unscreened exact exchange; the middle-range hybrid HISS; or plain r²SCAN, whose gap is too narrow. The cell has 144 sites, on r²SCAN's lattice, with one mean-value k-point and smooth cutoffs centred on 510 eV (HSE06 and HISS) and 540 eV (DD-r²SCAN and r²SCAN). Each charge's start came from a search of many sites, shapes and spins in r²SCAN and HSE06, on an earlier build. HSE06 relaxed those starts. To find two states that a downhill path joins, one charge's structure is then given the other charge and relaxed. Each method relaxed both states at those spins, and followed each along the line through the minima, with closed shells kept unpolarised. Lower electronic states were searched for at both minima's structures, and not at the other points. The points take a looser SCF tolerance than the default, which moved a test's energy by under 0.2 meV. Where the carrier leaves its orbital on the defect, the difference of the two curves is extended as a straight line. Levels have Kumagai and Oba's correction (Phys. Rev. B 89, 195205), and count from that method's own band edges. The ions beyond the cell are added, as a second vibration that a point charge displaces, to the relaxation energies, Huang–Rhys factors, light, barriers and cross-sections. Cross-sections follow Alkauskas, Yan and Van de Walle (Phys. Rev. B 90, 075202), on each method's anharmonic curves. All take HSE06's electron–phonon coupling with the bands within 26 meV of the edge, uncorrected for the cell's charge, and a point charge's Sommerfeld factor at HSE06's harmonic mean mass. That analysis is by our own code. There is no spin–orbit coupling, dispersion term, vibrational entropy or narrowing of the gap by vibrations.", "lab_check": {"result": "This kind missed most of the marks that were set before it was compared with measurements. Only its levels passed. The figures are HSE06's, mostly for Si, Ge and GaN, and no gate oxide or silicon nitride was checked.", "levels": "Passed in HSE06 and DD-r²SCAN, and missed in the other two. 55 of 57 were found, and missed by 0.13 eV on average (10% of the gap), and by up to 0.67. DD-r²SCAN's missed by 0.13, HISS's by 0.18 and r²SCAN's by 0.28. Differences within a host missed by 0.14 eV, which is 90% of their mean size, though those over 0.2 eV had the right sign in 93% of pairs. The only three in oxides (Ga₂O₃ and ZnO) were all about 0.4 eV too shallow (34 to 71% of their depth). HSE06's gaps of GaN and AlN are 8% too narrow, and the other hybrids' 5 to 16% too wide. Oxides' gaps may be further off.", "relaxation_energies": "Missed. 20 were too large by 0.17 eV on average (53% of the measured mean), as an offset and not a factor, and the other hybrids' were larger still. In GaN about 0.07 eV of that comes from how the measured ones are defined. Changes within a host were good to 28%, and those over 0.1 eV had the right sign in 96% of pairs. Ten phonon energies were 37% too low, largely as they leave out the ions beyond the cell.", "light": "Missed. All 16 energies were too low, by 0.45 eV on average (17%; DD-r²SCAN's missed by 12% and HISS's by 11%) and by up to 1.3 in ZnO, though changes over 0.2 eV within a host all had the right sign. Ten widths in GaN were within 11% on average, but their order was unreliable.", "cross_sections": "Missed badly. 30 of 44 got a value. The 16 that release under three times their relaxation energy were off by a median factor of 10, and by up to 10⁵. The other 14 were off by a median factor of about 6,000, and by up to 10¹⁰ or more, nearly all too low, as were all 7 at attractive centres.", "barriers": "Missed. The cross-sections' own had a value for only 11, which missed by 0.02 eV on average, or as much as their size. Of the 16 classical barriers on the curves, 8 were under 0.1 eV, and the rest were 0.12 to 2.3 eV. So a high barrier or a small cross-section here doesn't show that the real capture is slow."}, "known_error": "A random sample, of 69 levels of 25 defects, was repeated in HSE06 in a cell about twice as large, at one k-point. In gaps over 2 eV the levels moved by 0.3% of the gap on average, the relaxation energies by 1.5% of their mean and the barriers by 5% of theirs. In narrower gaps those were 1.3%, 7% and 27%, the last mostly in a few cases. Cross-sections typically moved under twofold, but at worst by over 10⁵ (in Ge). By the later, fuller set of those repeats, about one in nine distances between the minima, and one in seven Huang–Rhys factors, moved by 10% or more. Searching 26 crossings in all coordinates changed their barriers by about 20% of their mean, and lowered 5 by over 0.1 eV. In a small cell, VASP's HSE06 repeated 172 sums of the two relaxation energies to 0.3% of their mean in the wider gaps, and to 0.5% in the narrower. In one more it ended in another electronic state, and was 55% higher. A barrier that rests on an extended curve is rough. Searching 61 defects again, with three times the random moves, found a lower state at 7 of their 183 stable charges (4%).", "definitions": "Q is the mass-weighted distance along the straight line from the higher charge's minimum (x = 0) to the lower's (x = 1). A charge's relaxation energy is its energy at the other's structure above its own minimum. Its phonon energy is from the cell's curvature along Q about that minimum, and its Huang–Rhys factor counts the phonons in its relaxation. A barrier on the curves is the least classical energy at which the two states meet, with the carrier at its band's edge. Tunnelling or a crossing off the line can make a real activation energy far lower, and a repulsive centre's field adds to it. Marcus's is (released − λ)²/4λ, for the mean relaxation energy λ, where the two are within twofold. A capture is inverted if it releases more than the final charge's relaxation energy. Light's energies are vertical ones, between the level and that band's edge. They're given where they lie in the gap and both charges keep the carrier on the defect, and don't show that it glows. A width is at half height, for a Gaussian. It takes one vibration along the line for all those in the cell, and so is narrower than they would give wherever soft and stiff ones both take part. A cross-section is for direct capture by many phonons alone, into one final structure, and is the coefficient over √(3kT/m), with the density-of-states mass. It leaves out capture through excited or hydrogen-like states, other vibrations, Auger capture and light, so a real one can be far larger. The carrier is taken to be in its band, though many oxides trap holes by themselves. A host's atom between the sites, with an empty site beside it, has sometimes just swung aside by about 1 Å, with its bonds whole. A small v is a vacancy.", "notes_with_values_in_HSE06_unless_they_name_another_method": ["In this host HSE06 traps a hole with no defect, about 0.11 eV from its band's edge. So a defect binds one only by as much as its level is deeper than that.", "Some of these results are doubtful; see the notes after them."], "band_gap_eV": {"HSE06": 5.72, "DD-r²SCAN": 6.58, "HISS": 6.58, "r²SCAN": 4.59}, "level_above_valence_band_eV": {"HSE06": 4.88, "DD-r²SCAN": 5.25, "HISS": 5.45, "r²SCAN": 4.17}, "distance_between_the_minima_u½Å": {"HSE06": 4.24, "DD-r²SCAN": 4.2, "HISS": 4.18, "r²SCAN": 4.17}, "longest_move_of_an_atom_Å": {"HSE06": 0.34, "DD-r²SCAN": 0.34, "HISS": 0.34, "r²SCAN": 0.32}, "part_of_each_relaxation_energy_from_ions_beyond_the_cell_eV": 0.28, "states": [{"charge": -1, "net_spin_μB": 2, "structure_in_HSE06": "One Al lies on a 7-fold site of Hf, with 6 O at 1.85 to 2.20 Å. One W lies on a 7-fold site of Hf, with 7 O at 2.01 to 2.25 Å. Those two atoms are 4.05 Å apart.", "relaxation_energy_eV": {"HSE06": 1.37, "DD-r²SCAN": 1.4, "HISS": 1.43, "r²SCAN": 1.31}, "phonon_energy_meV": {"HSE06": 29, "DD-r²SCAN": 29, "HISS": 30, "r²SCAN": 28}, "Huang_Rhys_factor": {"HSE06": 41.0, "DD-r²SCAN": 42.0, "HISS": 42.0, "r²SCAN": 40.0}}, {"charge": -2, "net_spin_μB": 3, "structure_in_HSE06": "One Al lies on a 7-fold site of Hf, with 6 O at 1.86 to 2.17 Å. One W lies on a 7-fold site of Hf, with 6 O at 2.01 to 2.22 Å. Those two atoms are 3.79 Å apart.", "relaxation_is_a_rough_one_from_an_extended_curve_in": "HSE06 and r²SCAN", "relaxation_energy_eV": {"HSE06": 1.5, "DD-r²SCAN": 1.56, "HISS": 1.65, "r²SCAN": 1.3}, "phonon_energy_meV": {"HSE06": 24, "DD-r²SCAN": 24, "HISS": 25, "r²SCAN": 22}, "Huang_Rhys_factor": {"HSE06": 55.0, "DD-r²SCAN": 56.0, "HISS": 58.0, "r²SCAN": 49.0}}], "electron_capture": {"reaction": "Al_Hf–W_Hf(-1) + e⁻ → Al_Hf–W_Hf(-2)", "centre": "repulsive", "energy_released_eV": {"HSE06": 0.84, "DD-r²SCAN": 1.33, "HISS": 1.13, "r²SCAN": 0.42}, "barrier_rests_on_an_extended_curve_in": "HSE06 and r²SCAN", "barrier_on_the_curves_eV": {"HSE06": 0.08, "DD-r²SCAN": 0.01, "HISS": 0.05}, "Marcus's_barrier_eV": {"HSE06": 0.06, "DD-r²SCAN": 0.0, "HISS": 0.03, "r²SCAN": 0.15}, "absorbed_light_that_frees_the_carrier_eV": {"HSE06": 2.21, "DD-r²SCAN": 2.72, "HISS": 2.56, "r²SCAN": 1.72}, "doubts_on_the_cross_section": "The coupling along the line is very weak, as it is where symmetry forbids it, so other vibrations, or a band just past the edge, may carry the capture.", "direct_multiphonon_cross_section_at_300_K_cm²": {"HSE06": 6.1e-20, "DD-r²SCAN": 9.4e-19, "HISS": 2.3e-19, "r²SCAN": 1.9e-21}, "its_range_among_the_hybrids_in_decades": 1.2, "in_HSE06": {"coupling_eV_per_u½Å": 0.0019, "coupling_taken_at": "Al_Hf–W_Hf(-2)", "Sommerfeld_factor_at_300_K": 0.009, "coefficient_at_300_K_cm³_per_s": 5.7e-13, "cross_section_cm²": {"150 K": 4.2e-21, "450 K": 2.1e-19}, "its_activation_energy_near_300_K_eV": 0.09}}, "hole_capture": {"reaction": "Al_Hf–W_Hf(-2) + h⁺ → Al_Hf–W_Hf(-1)", "centre": "attractive", "energy_released_eV": {"HSE06": 4.88, "DD-r²SCAN": 5.25, "HISS": 5.45, "r²SCAN": 4.17}, "barrier_rests_on_an_extended_curve_in": "HSE06, DD-r²SCAN, HISS and r²SCAN", "barrier_on_the_curves_eV": {"HSE06": "over 2.5", "DD-r²SCAN": "over 2.5", "HISS": "over 2.5"}, "Marcus's_barrier_eV": {"HSE06": 2.08, "DD-r²SCAN": 2.41, "HISS": 2.49, "r²SCAN": 1.58}, "emitted_light_eV": {"HSE06": 3.51, "DD-r²SCAN": 3.86, "HISS": 4.02, "r²SCAN": 2.86}, "its_width_at_0_K_eV": {"HSE06": 0.47, "DD-r²SCAN": 0.48, "HISS": 0.48, "r²SCAN": 0.47}, "doubts_on_the_cross_section": "In HSE06 the capture releases over three times its relaxation energy, where one vibration gives far too little, and other routes usually take over. The coupling along the line is very weak, as it is where symmetry forbids it, so other vibrations, or a band just past the edge, may carry the capture. An attractive centre often captures much faster through its hydrogen-like states.", "direct_multiphonon_cross_section_at_300_K_cm²": {"HSE06": "under 1e-24", "DD-r²SCAN": "under 1e-24", "HISS": "under 1e-24", "r²SCAN": "under 1e-24"}, "in_HSE06": {"coupling_eV_per_u½Å": 0.0037, "coupling_taken_at": "Al_Hf–W_Hf(-2)", "Sommerfeld_factor_at_300_K": 30.0}}, "agreement_between_methods": {"the_level_lies": {"in the gap's upper half": "HSE06, DD-r²SCAN, HISS and r²SCAN"}, "the_lower_barrier_on_the_curves_is": {"the electron's": "HSE06, DD-r²SCAN, HISS and r²SCAN"}, "the_electron's_capture_is": {"not inverted": "HSE06, DD-r²SCAN, HISS and r²SCAN"}, "the_hole's_capture_is": {"inverted": "HSE06, DD-r²SCAN, HISS and r²SCAN"}, "range_of_λ_among_the_hybrids_as_percent_of_its_mean": 7}, "atoms_in_HSE06": {"orbital_that_takes_the_carrier": "By Löwdin's projections at x = 0.5 and one k-point, which can make like atoms differ, it has 71% on W1 (mostly d) and 6% on O12 (mostly p), and 2% on the half of the atoms that is furthest from the defect.", "bonds_and_near_distances_that_change_most_Å_from_-1_to_-2": ["O12–W1 2.220 → 2.795", "O11–Al1 2.203 → 2.034", "Hf1–O12 2.232 → 2.122", "Hf2–O12 2.178 → 2.079", "O7–W1 2.068 → 2.151", "O9–W1 2.122 → 2.202"], "columns": "atom | place at x = 0, in Å from the defect's middle | move to x = 1, in Å | moments at x = 0 and 1, in μB | Bader charges likewise", "nearest_atoms": ["Al1 | -0.12 1.46 1.39 | -0.01 -0.01 -0.04 | 0.00 0.01 | 2.59 2.59", "W1 | 0.12 -1.46 -1.39 | 0.07 0.13 0.19 | 1.54 2.30 | 2.48 2.04", "O1 | 1.40 0.41 1.49 | 0.00 0.00 0.00 | 0.00 0.00 | -1.46 -1.46", "O2 | 0.49 2.14 3.06 | -0.01 -0.01 -0.02 | 0.00 0.00 | -1.45 -1.44", "O3 | 0.79 2.90 0.48 | 0.00 -0.01 -0.02 | 0.00 0.00 | -1.47 -1.47", "O4 | 1.82 -0.42 -1.17 | 0.15 0.03 0.02 | 0.05 0.08 | -1.31 -1.33", "O5 | 0.88 -2.17 0.38 | 0.07 -0.04 0.13 | 0.03 0.07 | -1.32 -1.33", "O6 | -1.73 2.55 2.06 | 0.00 -0.01 -0.02 | 0.00 0.00 | -1.48 -1.48", "O7 | 1.30 -2.98 -2.15 | -0.05 0.02 0.01 | 0.06 0.05 | -1.32 -1.35", "O8 | -1.29 -0.01 2.36 | -0.02 -0.03 0.02 | 0.00 0.00 | -1.45 -1.44", "O9 | -0.47 -0.03 -2.85 | -0.05 -0.03 -0.01 | 0.05 0.06 | -1.38 -1.40", "O10 | -1.42 -2.58 -0.46 | -0.03 0.00 0.00 | 0.05 0.06 | -1.37 -1.41", "O11 | -0.89 0.16 -0.21 | 0.00 0.12 0.08 | 0.03 0.05 | -1.42 -1.46", "O12 | -0.98 -2.50 -3.01 | -0.17 -0.19 -0.23 | 0.02 0.04 | -1.38 -1.38", "Hf1 | -2.06 -4.08 -1.86 | 0.02 0.03 -0.02 | 0.01 0.02 | 2.77 2.77", "Hf2 | 0.56 -3.66 -4.03 | -0.03 0.02 0.00 | 0.01 0.02 | 2.77 2.76"]}, "curves_in_HSE06": {"columns": "x | Q in u½Å | the cell's energy in eV above its own minimum, of Al_Hf–W_Hf(-1) | of Al_Hf–W_Hf(-2). Brackets mark a point that the curve leaves out, as one charge's electrons are changing their state there or before it, and a dash one that wasn't obtained.", "points": ["-0.88 | -3.73 | 2.672 | (3.752)", "-0.70 | -2.98 | 1.460 | (2.555)", "-0.51 | -2.16 | 0.649 | (1.760)", "-0.32 | -1.34 | 0.217 | (1.342)", "0.00 | 0.00 | 0.000 | (1.139)", "0.25 | 1.06 | 0.094 | 0.680", "0.50 | 2.12 | 0.330 | 0.301", "0.75 | 3.18 | 0.667 | 0.075", "1.00 | 4.24 | 1.087 | 0.000", "1.34 | 5.68 | 1.775 | 0.137", "1.72 | 7.27 | (2.682) | 0.596", "2.10 | 8.90 | – | 1.398", "2.51 | 10.62 | – | 2.602"]}, "host_crystal": {"primitive_cell_Å": ["5.1136 0.0000 -0.0068", "0.0000 5.1816 0.0000", "-0.8647 0.0000 5.2237"], "supercell_matrix": [[-1, 2, -1], [1, 2, 1], [2, -1, -1]], "nearest_image_Å": 12.4, "means_over_directions_in_r²SCAN": {"optical_permittivity": 4.55, "static_permittivity": 17.6, "mean_longitudinal_optical_phonon_meV": 83}, "masses_of_one_band_and_valley_in_HSE06": {"electron": {"density_of_states": 1.6, "harmonic_mean": 1.3}, "hole": {"density_of_states": 3.1, "harmonic_mean": 2.7}}}, "notes_on_the_results": {"notes_with_values_in_HSE06_unless_they_name_another_method": ["This Al_Hf–W_Hf(-1) lies 0.06 eV above the lowest that was found at that charge, and so is metastable. The level between the two charges' lowest states is at 4.95 eV from the valence band's edge.", "At the other charge's structure Al_Hf–W_Hf(-2) has a lower electronic state than the one whose values are given: by 0.09 eV in DD-r²SCAN (net spin 1 μB) and 0.16 eV in HISS (net spin 1 μB)."]}, "run_times": ["HSE06 relaxation and search for lower electronic states in our DFT code, 4 runs (144 atoms): 31 to 94 s each on one H100.", "HSE06 in our DFT code: both charges' relaxations, the points of both curves, and the searches for lower electronic states (144 atoms): 357 s on one H100.", "HSE06 relaxation of the perfect supercell, and band edges in the primitive cell, in our DFT code (144 atoms): 19 s on one H200.", "HSE06 electron–phonon couplings with the band edges in our DFT code (144 atoms): 112 s on one H100.", "DD-r²SCAN in our DFT code: both charges' relaxations, the points of both curves, and the searches for lower electronic states (144 atoms): 474 s on one H100.", "DD-r²SCAN relaxation of the perfect supercell, and band edges in the primitive cell, in our DFT code (144 atoms): 17 s on one H200.", "HISS in our DFT code: both charges' relaxations, the points of both curves, and the searches for lower electronic states (144 atoms): 467 s on one H100.", "HISS relaxation of the perfect supercell, and band edges in the primitive cell, in our DFT code (144 atoms): 49 s on one H200.", "r²SCAN in our DFT code: both charges' relaxations, the points of both curves, and the searches for lower electronic states (144 atoms): 2,052 s on 32 vCPUs (AMD EPYC 9755).", "r²SCAN relaxation of the perfect supercell, and band edges in the primitive cell, in our DFT code (144 atoms): 20 s on 32 vCPUs (AMD EPYC)."]}